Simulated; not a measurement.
{"formula": "KCr3O8", "space_group": "C2/m", "property": "lattice thermal conductivity", "of": {"temperature_K": 600}, "method": {"name": "the phonons' Boltzmann equation by relaxation times, with three-phonon and isotope scattering but none by spins, and wave-like tunnelling between branches, on forces from r²SCAN+U", "program": "The DFT code and phono3py 4.13, with our own scripts for the force constants", "known_error": "In our tests near 300 K, some in PBEsol, crystals that were too anharmonic for this method or had imaginary modes came out at 0.3 to 4 times the measured value."}, "notes": ["An element's sites are numbered in the order in which the structure lists them.", "Wavevectors q are in the reciprocal axes of the conventional cell.", "The remaining notes are on the crystal's structure and ground state.", "In our tests on oxides, the gap in r²SCAN with a U missed measured ones by 0.5 eV on average, and was about as often too wide as too narrow.", "r²SCAN+U can choose the wrong magnetic order, or give one to a crystal that really has none."], "caution": "Some of these results are doubtful; see the notes after them.", "structure": {"cell": {"a": 8.557, "b": 5.449, "c": 7.655, "beta": 95.12}, "sites": [["K", "2a", 0, 0, 0], ["Cr", "2c", 0, 0, 0.5], ["Cr", "4i", 0.374, 0, 0.7043], ["O", "4i", 0.2258, 0, 0.5537], ["O", "4i", 0.3167, 0, 0.897], ["O", "8j", 0.0179, 0.2489, 0.3183]], "relaxed_in": "r²SCAN+U (U = 1 eV on Cr)", "starting_structure": "a measured one from the Crystallography Open Database"}, "values": {"conductivity_W_per_m_K": null}, "ground_state": {"method": "r²SCAN+U", "program": "dft", "energy_above_hull_meV_per_atom": 0, "magnetic_order": "antiferromagnetic"}, "notes_on_the_results": {"notes": ["The conductivity isn't settled, since the fitted force constants give imaginary phonons, among them one of 19i cm⁻¹ at q = (1, 0, 1/2) (in the Brillouin zone of C2/m), with 53% of its kinetic energy on O (43% on O3) and 41% on K, so the crystal may be unstable at 0 K in this method, though the error from the fit or the k-points can be as large in a soft mode.", "With the imaginary modes simply left out, phono3py gives 1.3 W/(m K) at 600 K, as a mean over directions, with principal values from 0.80 to 1.9. That is by relaxation times and tunnelling, and without four-phonon scattering. It may be far off, and counts as no value. In our test in DFT, five real crystals with modes of up to 110i cm⁻¹ came out at 0.3 to 1.9 times their measured conductivities.", "The forces are those of the antiferromagnetic state that was calculated, at 0 K. Its spins then have less symmetry than the crystal, so the fit averages the force constants over their domains, and misses the harmonic forces by 0.3%. Heat that the spins carry is left out, and so is their scattering of phonons. That scattering would lower the lattice's part, above all where the spins are disordered. In our test at 300 K, MnF₂, MnO and MnTe, and NiO and Fe₂O₃ with a U, came out at 0.7 to 1.4 times their measured conductivities, but Cr₂O₃ at 3.4 times.", "Its harmonic spectrum, by frozen waves, leaves it unsettled whether any mode is imaginary. The lowest came out at 12i cm⁻¹ at q = (1, 0, 1/2)."]}, "run_times": {"this_property": ["Drawing of randomly displaced supercells: 2 s on 4 vCPUs (AMD EPYC).", "r²SCAN+U single point, 62 runs (spin-polarised): from 27 s (72 atoms, 8 k-points) to 2.1 min (120 atoms, 2×2×2 k-mesh) on 16 vCPUs (AMD EPYC), summing to 58 min.", "PBEsol+U single point, 2 runs (24 atoms, spin-polarised): 8 s (32 k-points) and 18 s (112 k-points) on 16 vCPUs (AMD EPYC).", "PBEsol+U relaxation (24 atoms, 32 k-points, spin-polarised, 6 steps): 15 s on 16 vCPUs (AMD EPYC).", "PBEsol+U single point with band energies, 4 runs (24 atoms, 112 k-points, spin-polarised): from 21 s (bands at 15 k-points) to 33 s (bands at 113 k-points) on 16 vCPUs (AMD EPYC), summing to 1.7 min.", "PBEsol+U DFPT permittivity and Born charges with their ground state (24 atoms, 48 k-points, further k-points of its own for the field's response, spin-polarised): 82 s on 16 vCPUs (AMD EPYC).", "phono3py, harmonic phonons, after a fit of force constants to given forces (12 atoms, 630 q-points): 71 s on 16 vCPUs (AMD EPYC).", "phono3py, phonon Boltzmann transport by relaxation times with three-phonon scattering, after a fit of force constants to given forces (12 atoms, 630 q-points): 3.0 min on 16 vCPUs (AMD EPYC).", "Together these used 17 vCPU-hours."]}}